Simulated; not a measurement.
{"formula": "NbVS4", "space_group": "Cmm2", "property": "lattice thermal conductivity", "of": {"temperature_K": 300}, "method": {"name": "harmonic phonons by finite displacements in r²SCAN+rVV10", "program": "Our DFT code for the forces and phonopy 4.13 for the interpolation, with our own scripts for the force constants and sums", "known_error": "In our tests of r²SCAN, 11 of 136 crystals with a measured structure had an imaginary mode, and in 7 crystals whose lowest mode was at 20i to 73i cm⁻¹, VASP's lay within 9 cm⁻¹ of it."}, "notes": ["Wavevectors q are in the reciprocal axes of the conventional cell. After ≡ comes the shortest equivalent one.", "The remaining notes are on the crystal's structure and ground state.", "Without a U, the gap in r²SCAN+rVV10 of a compound with moments on an open d shell can be several times too narrow.", "r²SCAN+rVV10 can choose the wrong magnetic order, or give one to a crystal that really has none."], "caution": "The crystal's structure or ground state is in some doubt; see the notes after the results.", "structure": {"cell": {"a": 3.28, "b": 12.338, "c": 5.639}, "sites": [["Nb", "2a", 0, 0, 0], ["V", "2b", 0, 0.5, 0.5026], ["S", "4e", 0, 0.1222, 0.6604], ["S", "4e", 0, 0.3754, 0.1777]], "relaxed_in": "r²SCAN+rVV10", "starting_structure": "a calculated one from the Open Quantum Materials Database"}, "values": {"conductivity_W_per_m_K": null}, "ground_state": {"method": "r²SCAN+rVV10", "program": "our DFT code", "energy_above_hull_meV_per_atom": 43, "magnetic_order": "antiferromagnetic"}, "notes_on_the_results": {"notes": ["No conductivity was calculated, since the Boltzmann equation needs every phonon to be real.", "There are imaginary modes at 1 of the 6 wavevectors that were calculated. The lowest calculated mode is 21i cm⁻¹ at the zone-boundary point q = (1, 0, 0) ≡ (0, 1, 0). It has 48% of its kinetic energy on S, 34% on Nb and 19% on V, and moves the atoms mostly along c. So the crystal would probably distort at 0 K, unless zero-point motion prevents it. Heat can make such a structure stable, which harmonic phonons can't show.", "The remaining notes are on the crystal's structure and ground state.", "The crystal's relaxation moved far from the starting structure."]}, "run_times": {"this_property": ["Our DFT code, r²SCAN+rVV10 single point, 49 runs (spin-polarised): from 19 s (12 atoms, 240 k-points) to 2.1 min (24 atoms, 120 k-points) on 16 vCPUs, summing to 42 min.", "Our DFT code, PBEsol+U single point, 9 runs (12 atoms, spin-polarised): from 9 s (48 k-points) to 35 s (192 k-points) on 4 vCPUs (Intel Xeon), summing to 2.2 min.", "Our DFT code, PBEsol+U search for the lowest filling of the orbitals, 2 runs (12 atoms, 20 k-points, spin-polarised, light settings): 5 to 20 s each on 4 vCPUs (Intel Xeon).", "Our DFT code, PBEsol+U relaxation, 2 runs (12 atoms, spin-polarised): 13 s (81 k-points, 7 steps) and 19 s (192 k-points, 2 steps) on 16 vCPUs (Intel Xeon).", "Our DFT code, PBEsol+U single point with band energies (12 atoms, 192 k-points, bands at 120 k-points, spin-polarised): 29 s on 16 vCPUs (Intel Xeon).", "Our DFT code, PBEsol+U single point with band energies, 2 runs (12 atoms, 192 k-points, spin-polarised): 35 s (bands at 15 k-points) and 35 s (bands at 10 k-points) on 4 vCPUs (Intel Xeon).", "Our DFT code, PBEsol+U DFPT permittivity and Born charges with their ground state (12 atoms, 192 k-points, 375-point k-mesh for the density and further k-points of its own for the field's response, spin-polarised): 2.3 min on 16 vCPUs (Intel Xeon).", "phonopy, phonon spectrum and thermal properties from given force constants (6 atoms): 2 s on 4 vCPUs (Intel Xeon).", "phonopy, phonon density of states from given force constants (6 atoms): 1 s on 4 vCPUs (Intel Xeon).", "Together these used 12 vCPU-hours."]}}